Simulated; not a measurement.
{"formula": "ScRh3Si7", "space_group": "R-3c", "property": "dilute substitutional solute", "of": {"solute": "Ga"}, "method": {"name": "r²SCAN supercell, relaxed in a fixed cell and corrected for its strain", "program": "dft", "known_error": "In pure non-magnetic metals, plain r²SCAN missed 22 measured heats of solution by 0.13 eV on average and up to 0.5, 32 changes of volume by 0.6 Å³ and up to 3.8, with transition metals' the worst, and 18 bindings with a vacancy by 0.07 eV and up to 0.2, and all three heats at saturation were 0.3 to 0.7 eV too high; no compound was checked."}, "notes": ["One atom of Ga took the place of one of Si or Sc or Rh in a supercell of 88 atoms that repeats every 10.9 Å, and the atoms were relaxed in the fixed cell. Each of four unlike sites was calculated.", "An element's sites are numbered in the order in which the structure lists them."], "structure": {"cell": {"a": 7.528, "c": 19.627}, "sites": [["Sc", "6b", 0, 0, 0], ["Rh", "18e", 0.3227, 0, 0.25], ["Si", "6a", 0, 0, 0.25], ["Si", "36f", 0.0115, 0.2016, 0.1366]], "relaxed_in": "r²SCAN", "starting_structure": "a measured one from the Crystallography Open Database"}, "values": {"replaces": "Si", "site": ["Si", "36f", 0.0115, 0.2016, 0.1366], "heat_of_solution_from_its_element_eV": -0.29, "chemical_potential_of_the_replaced_atom_for_that_heat_from_its_element_eV": 0.0, "heat_of_solution_at_saturation_eV": -0.23, "change_of_volume_Å3_per_solute_atom": 2.1}, "ground_state": {"method": "r²SCAN", "program": "dft", "energy_above_hull_meV_per_atom": 2, "magnetic_order": "none"}, "notes_on_the_results": {"notes": ["Its heat of solution on Si2 is −0.29 eV, counted from α-Ga (space group Cmce), so dissolving it gives off heat. That is for the growth of the host that favours the solute most, with a chemical potential, counted from the element at 0 K, of 0.00 eV for Si, in equilibrium with elemental Si. The heat would be −0.23 eV on Si1, 1.27 eV on Sc and 2.81 eV on Rh, in the growth that favours each. At saturation the heat on Si2 is −0.23 eV, with chemical potentials, counted from the elements at 0 K, of −0.06 eV for Ga and 0.00 eV for Si, in equilibrium with elemental Si, solid ScRhSi₂ from the Materials Project and solid ScRhGa₅ (structure by analogy). That heat depends on how stable solid ScRhGa₅ really is, for which only a predicted structure was used. With little or no cost even then, it may dissolve far beyond the dilute limit, or form a compound that isn't listed.", "With the Ga on Si2, relaxing moves the nearest atoms: 3 Rh by 0.07 Å outwards; 5 Si by 0.01 Å inwards on average. The Ga ends 0.13 Å off the site, and as nearest neighbours has 3 Rh at 2.48 to 2.54 Å and 5 Si at 2.63 to 2.75 Å. By the cell's stress and the host's bulk modulus, each atom of Ga would swell the crystal by 2.1 Å³, or 14% of a mean atom's volume. This state has no moments, and no run started with one on the solute.", "On Si1 the Ga would change the volume by +2.3 Å³, and has 3 Rh at 2.51 Å and 6 Si at 2.66 Å. On Sc it would change the volume by +2.4 Å³, and has 12 Si at 3.04 to 3.15 Å and 6 Rh at 3.07 Å. On Rh it would change the volume by +6.0 Å³, and has 7 Si at 2.39 to 2.65 Å.", "No site between the atoms was calculated. Each cell was relaxed again after the Ga had been pushed 0.3 Å off its place, so that no symmetry could hold it. That gained no more than 0.02 eV. A lower form may still have been missed. Zero-point motion and the entropy of vibrations are left out."]}, "run_times": {"this_property": ["Choice of a supercell: 2 s on 16 vCPUs (AMD EPYC).", "r²SCAN single point, 11 runs: from 11 s (22 atoms, 448 k-points) to 4.2 min (88 atoms, 112 k-points) on 16 vCPUs, summing to 17 min.", "r²SCAN relaxation in a fixed cell, 12 runs (88 atoms, 3×3×3 k-mesh): from 25 s (3 steps) to 5.0 min (6 steps) on 16 vCPUs, summing to 23 min.", "Together these used 11 vCPU-hours.", "Its runs, timed or not, include those on the perfect crystal, but not any shared ones behind its elements' energies and its competing phases."]}}